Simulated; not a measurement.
{"formula": "C16H14ClNO4", "space_group": "P-1", "property": "electric field gradients and quadrupole couplings", "method": {"name": "r²SCAN+rVV10", "program": "dft", "known_error": "In our tests on 74 crystals, 83 quadrupole couplings of various elements lay typically 10% from the measured ones, and within 25% four times in five, though small ones can be far off."}, "notes": ["The gradients are for atoms at rest. Vzz is the tensor's principal value of largest size. A coupling is the size of eQVzz/h, for the isotope's tabulated quadrupole moment Q (Stone, IAEA, INDC(NDS)-0833, 2021). A site's number counts its element's sites in the structure's order.", "Our tests had no ²H, and no ¹⁴N in a molecule. Where water or a CH₃, NH₃ or NH₄ group turns, a measured coupling is an average, and can be far smaller."], "caution": "Some of these results are doubtful; see the notes after them.", "values": {"sites": {"C1": {"Vzz_1e21_V_per_m2": 4.24, "asymmetry": 0.22}, "C2": {"Vzz_1e21_V_per_m2": -3.36, "asymmetry": 0.36}, "C3": {"Vzz_1e21_V_per_m2": 3.54, "asymmetry": 0.12}, "C4": {"Vzz_1e21_V_per_m2": 2.31, "asymmetry": 0.51}, "C5": {"Vzz_1e21_V_per_m2": 3.86, "asymmetry": 0.98}, "C6": {"Vzz_1e21_V_per_m2": -2.4, "asymmetry": 0.11}, "C7": {"Vzz_1e21_V_per_m2": 1.01, "asymmetry": 0.4}, "C8": {"Vzz_1e21_V_per_m2": 1.2, "asymmetry": 0.36}, "C9": {"Vzz_1e21_V_per_m2": 3.61, "asymmetry": 0.07}, "C10": {"Vzz_1e21_V_per_m2": 3.74, "asymmetry": 0.98}, "C11": {"Vzz_1e21_V_per_m2": 2.51, "asymmetry": 0.43}, "C12": {"Vzz_1e21_V_per_m2": 4.29, "asymmetry": 0.17}, "C13": {"Vzz_1e21_V_per_m2": 0.9, "asymmetry": 0.39}, "C14": {"Vzz_1e21_V_per_m2": 3.54, "asymmetry": 0.03}, "C15": {"Vzz_1e21_V_per_m2": 3.68, "asymmetry": 0.14}, "C16": {"Vzz_1e21_V_per_m2": 1.15, "asymmetry": 0.45}, "H1": {"Vzz_1e21_V_per_m2": 2.86, "asymmetry": 0.03, "isotope": "2H", "quadrupole_coupling_size_MHz": 0.197, "highest_NQR_line_MHz": 0.15}, "H2": {"Vzz_1e21_V_per_m2": 2.78, "asymmetry": 0.02, "isotope": "2H", "quadrupole_coupling_size_MHz": 0.192, "highest_NQR_line_MHz": 0.145}, "H3": {"Vzz_1e21_V_per_m2": 2.77, "asymmetry": 0.04, "isotope": "2H", "quadrupole_coupling_size_MHz": 0.191, "highest_NQR_line_MHz": 0.146}, "H4": {"Vzz_1e21_V_per_m2": 2.79, "asymmetry": 0.04, "isotope": "2H", "quadrupole_coupling_size_MHz": 0.193, "highest_NQR_line_MHz": 0.147}, "H5": {"Vzz_1e21_V_per_m2": 2.65, "asymmetry": 0.05, "isotope": "2H", "quadrupole_coupling_size_MHz": 0.183, "highest_NQR_line_MHz": 0.14}, "H6": {"Vzz_1e21_V_per_m2": 2.83, "asymmetry": 0.04, "isotope": "2H", "quadrupole_coupling_size_MHz": 0.196, "highest_NQR_line_MHz": 0.149}, "H7": {"Vzz_1e21_V_per_m2": 2.8, "asymmetry": 0.04, "isotope": "2H", "quadrupole_coupling_size_MHz": 0.193, "highest_NQR_line_MHz": 0.147}, "H8": {"Vzz_1e21_V_per_m2": 2.75, "asymmetry": 0.04, "isotope": "2H", "quadrupole_coupling_size_MHz": 0.19, "highest_NQR_line_MHz": 0.145}, "H9": {"Vzz_1e21_V_per_m2": 2.73, "asymmetry": 0.05, "isotope": "2H", "quadrupole_coupling_size_MHz": 0.188, "highest_NQR_line_MHz": 0.143}, "H10": {"Vzz_1e21_V_per_m2": 2.69, "asymmetry": 0.06, "isotope": "2H", "quadrupole_coupling_size_MHz": 0.186, "highest_NQR_line_MHz": 0.142}, "H11": {"Vzz_1e21_V_per_m2": 2.82, "asymmetry": 0.04, "isotope": "2H", "quadrupole_coupling_size_MHz": 0.195, "highest_NQR_line_MHz": 0.148}, "H12": {"Vzz_1e21_V_per_m2": 2.87, "asymmetry": 0.04, "isotope": "2H", "quadrupole_coupling_size_MHz": 0.198, "highest_NQR_line_MHz": 0.151}, "H13": {"Vzz_1e21_V_per_m2": 2.85, "asymmetry": 0.03, "isotope": "2H", "quadrupole_coupling_size_MHz": 0.197, "highest_NQR_line_MHz": 0.15}, "H14": {"Vzz_1e21_V_per_m2": 2.74, "asymmetry": 0.04, "isotope": "2H", "quadrupole_coupling_size_MHz": 0.189, "highest_NQR_line_MHz": 0.144}, "O1": {"Vzz_1e21_V_per_m2": -15.9, "asymmetry": 0.08, "isotope": "17O", "quadrupole_coupling_size_MHz": 9.86, "highest_NQR_line_MHz": 2.95}, "O2": {"Vzz_1e21_V_per_m2": -18.2, "asymmetry": 0.28, "isotope": "17O", "quadrupole_coupling_size_MHz": 11.2, "highest_NQR_line_MHz": 3.32}, "O3": {"Vzz_1e21_V_per_m2": -16.4, "asymmetry": 0.19, "isotope": "17O", "quadrupole_coupling_size_MHz": 10.2, "highest_NQR_line_MHz": 3.03}, "O4": {"Vzz_1e21_V_per_m2": -18.3, "asymmetry": 0.31, "isotope": "17O", "quadrupole_coupling_size_MHz": 11.3, "highest_NQR_line_MHz": 3.33}, "N": {"Vzz_1e21_V_per_m2": -8.95, "asymmetry": 0.2, "isotope": "14N", "quadrupole_coupling_size_MHz": 4.43, "highest_NQR_line_MHz": 3.54}, "Cl": {"Vzz_1e21_V_per_m2": 35.4, "asymmetry": 0.27, "Vzz_axis": "towards a neighbouring C", "isotope": "35Cl", "quadrupole_coupling_size_MHz": 70.0, "highest_NQR_line_MHz": 35.4}}}, "structure": {"cell": {"a": 8.024, "b": 8.091, "c": 12.251, "alpha": 98.21, "beta": 91.44, "gamma": 117.36}, "sites": [["C", "2i", 0.0105, 0.2006, 0.4684], ["C", "2i", 0.0168, 0.8802, 0.652], ["C", "2i", 0.0998, 0.6454, 0.3817], ["C", "2i", 0.1272, 0.7383, 0.4907], ["C", "2i", 0.163, 0.8428, 0.903], ["C", "2i", 0.1645, 0.9071, 0.7206], ["C", "2i", 0.214, 0.7476, 0.081], ["C", "2i", 0.2249, 0.9072, 0.0246], ["C", "2i", 0.2253, 0.5813, 0.3436], ["C", "2i", 0.2445, 0.1729, 0.8734], ["C", "2i", 0.2824, 0.7681, 0.5615], ["C", "2i", 0.3131, 0.8623, 0.678], ["C", "2i", 0.335, 0.2981, 0.79], ["C", "2i", 0.3792, 0.6116, 0.4141], ["C", "2i", 0.4085, 0.7056, 0.5224], ["C", "2i", 0.411, 0.5064, 0.8365], ["H", "2i", 0.021, 0.3791, 0.6725], ["H", "2i", 0.0696, 0.6342, 0.0747], ["H", "2i", 0.1363, 0.9659, 0.0604], ["H", "2i", 0.2004, 0.5068, 0.2591], ["H", "2i", 0.2338, 0.2552, 0.7169], ["H", "2i", 0.2659, 0.8025, 0.1684], ["H", "2i", 0.2997, 0.6857, 0.0442], ["H", "2i", 0.2981, 0.536, 0.8646], ["H", "2i", 0.3672, 0.0274, 0.0364], ["H", "2i", 0.4466, 0.2656, 0.7612], ["H", "2i", 0.4739, 0.5921, 0.773], ["H", "2i", 0.4775, 0.5619, 0.3854], ["H", "2i", 0.4711, 0.2686, 0.4229], ["H", "2i", 0.4812, 0.4478, 0.094], ["O", "2i", 0.0992, 0.6795, 0.8568], ["O", "2i", 0.1449, 0.2194, 0.5276], ["O", "2i", 0.2253, 0.2289, 0.9667], ["O", "2i", 0.4544, 0.9043, 0.739], ["N", "2i", 0.1861, 0.9784, 0.8354], ["Cl", "2i", 0.1547, 0.0686, 0.3]], "relaxed_in": "r²SCAN+rVV10", "starting_structure": "a measured one from the Crystallography Open Database"}, "ground_state": {"method": "r²SCAN+rVV10", "program": "dft", "energy_above_hull_meV_per_atom": 256, "magnetic_order": "none"}, "notes_on_the_results": {"notes": ["By Löwdin's projections, Cl's p orbital along the axis of Vzz holds 1.24 electrons, and the two across it 1.91 each on average. These counts move charge from anions to cations, so they compare only between sites with like neighbours, and to about 0.03 electron. In our tests such counts followed large changes of a gradient, but not always those of about 10%.", "Where the asymmetry is near 1, Vzz's sign and axis say little.", "The remaining notes are on the crystal's structure and ground state.", "In our tests on crystals of molecules, so narrow a gap in r²SCAN+rVV10 was typically 25 to 40% narrower than HSE06's, which may itself be too narrow."]}, "run_times": {"this_property": ["r²SCAN+rVV10 single point with electric field gradients (72 atoms, 75 k-points): 43 s on 16 vCPUs (Intel Xeon).", "r²SCAN+rVV10 single point (72 atoms, 75 k-points): 1.8 min on 16 vCPUs (Intel Xeon).", "Together these used 39 vCPU-minutes."]}}